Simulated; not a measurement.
{"material": "SrTiO₃/LaGa₀.₇₅Y₀.₂₅O₃ on LaGa₀.₇₅Y₀.₂₅O₃(001)", "family": "junctions of perovskite oxides", "design": {"substrate": "LaGa0.75Y0.25O3", "face": "001", "first": "SrTiO3", "second": "LaGa0.75Y0.25O3"}, "junction": "SrTiO₃/LaGa₀.₇₅Y₀.₂₅O₃ on LaGa₀.₇₅Y₀.₂₅O₃(001)", "structure": "perovskite", "substrate": "LaGa₀.₇₅Y₀.₂₅O₃", "face": "(001)", "method": {"program": "dft", "version": "0.2.0 for most permittivities and relaxations of superlattices", "settings": "PAW at 520 eV. Each layer is relaxed in r²SCAN as a strained bulk crystal. Its band edges are those of a dielectric-dependent hybrid, which is PBE0 with its share of exact exchange set once to the inverse of the layer's electronic permittivity in r²SCAN. r²SCAN adds the shifts from a finer k-mesh and from spin–orbit coupling. The potentials at the atoms of an r²SCAN superlattice line up the two layers, whose middles are held while the interfaces relax, and the barriers are the mean of its two interfaces'."}, "check_against_measurements": {"summary": "The barrier for holes was compared with five measured junctions (Schafranek et al., 2011; Treske et al., 2015; Baniecki et al., 2017; Kim et al., 2019; Hoffmann et al., 2026), which are too few for a verdict. Two of the five are photoemission values that their authors think 0.3 and 0.4 eV too small, and two more junctions were left out since laboratories disagree. Its mean error was 0.58 eV in a value, more than the measured values' mean size of 0.34 eV, and 0.43 eV in a change between two junctions, which beats predicting no change (0.73 eV) only through one of the five. Two barriers calculated as 1.1 eV were measured as 0.16 and 0.30 eV, and one calculated as −0.54 eV as 0.15 eV. HSE06, which hadn't been chosen beforehand, did better on the same five, with 0.37 eV in a value and 0.16 eV in a change. The barrier for electrons did worse than predicting no change, with a mean error of 1.2 eV on six junctions, whose values were derived from valence offsets and gaps, or from tunnelling fits that their authors call underestimates (Kim et al., 2017 and 2019; Cho et al., 2021). Alloys and the gaps are unchecked.", "properties": {"barrier for holes": {"bar": "missed, with too few cases, an error in a change of 0.43 eV, against a bar of 0.35 and 0.73 for predicting no change, and an error in a value of 0.58 eV, against a bar of 0.17", "least_change_taken_as_resolved": "0.75 eV"}}, "failed": {"barrier for electrons": "an error in a change of 0.83 eV, against a bar of 0.13 and 0.27 for predicting no change"}}, "warnings": "An alloy is one small ordered cell, the interfaces are undoped, and the atoms don't vibrate. Whether a layer could be grown, or would relax its strain, separate or take another structure, is untested. Each bulk layer keeps a centre of inversion, so a ferroelectric is calculated unpolarised. The superlattice's free planes can polarise. In five junctions with a titanate, barring their moves in the plane changed the r²SCAN line-up by up to 0.05 eV. Relaxed in the DFT code's r²SCAN, eleven alloys' lattice constants lay from 0.1% below to 0.8% above the interpolated ones, so an alloy's strains can be out by that much. Two B cations in equal amounts are in rock-salt order, whose gap may be far from a random alloy's. The layers share an AO plane at one interface and a BO₂ plane at the other, and the barriers are the mean of the two. Those planes leave no charge even where the cations' valences differ, so any electron gas is left out.", "definitions": "The barrier for electrons is the second layer's conduction edge less the first's, and that for holes is the first's valence edge less the second's. Of the four methods, the last is the result, and the only one that the check against measurements speaks of. The substrate only sets the lattice in the plane. Strain is positive under tension, against a lattice that in an alloy is interpolated linearly between calculated ones.", "barriers_from_the_first_layer_into_the_second_eV": {"r²SCAN": {"electrons": 2.465, "holes": 0.082}, "HSE06": {"electrons": 2.377, "holes": 0.135}, "dielectric-dependent hybrid": {"electrons": 2.503, "holes": 0.379}, "that hybrid with spin–orbit coupling": {"electrons": 2.511, "holes": 0.376}}, "calculated_alignment": "straddling (type I)", "layers": [{"material": "SrTiO₃", "is_an_ordered_model_of_an_alloy": false, "strains_along_the_cell_vectors_in_the_plane_percent": [1.96, 1.96], "principal_strains_in_the_plane_percent": [1.96, 1.96], "strain_along_the_growth_percent": -1.23, "mean_bonds_A": {"Ti–O": 1.974}, "mean_B_O_B_angles_degrees": {"in the plane": 174.3, "across the plane": 171.4}, "electronic_permittivity_r2scan": 5.69, "share_of_exact_exchange": 0.176, "orbitals_of_the_edges_r2scan": {"valence": {"O 2p": 0.998}, "conduction": {"O 2p": 0.008, "Ti 3d": 0.992}}, "gap_eV": {"r²SCAN": 2.236, "HSE06": 3.317, "dielectric-dependent hybrid": 3.384, "that hybrid with spin–orbit coupling": 3.379}, "structure_before_relaxing_A": {"symbols": ["O", "O", "O", "O", "O", "O", "O", "O", "O", "O", "O", "O", "Ti", "Ti", "Ti", "Ti", "Sr", "Sr", "Sr", "Sr"], "cell": [[5.632, 0.0, 0.0], [0.0, 5.632, 0.0], [0.0, 0.0, 7.72177]], "positions": [[1.2672, 1.5488, -0.193047], [4.0832, 1.2672, 0.193047], [1.5488, 4.3648, -0.193047], [4.3648, 4.0832, 0.193047], [0.281596, 0.0, 1.930442], [2.534404, 2.816, 1.930442], [1.2672, 1.5488, 4.053932], [4.0832, 1.2672, 3.667838], [1.5488, 4.3648, 4.053932], [4.3648, 4.0832, 3.667838], [-0.281596, 0.0, 5.791327], [3.097596, 2.816, 5.791327], [0.0, 0.0, 0.0], [2.816, 2.816, 0.0], [0.0, 0.0, 3.860885], [2.816, 2.816, 3.860885], [2.816, 0.0, 1.930442], [0.0, 2.816, 1.930442], [2.816, 0.0, 5.791327], [0.0, 2.816, 5.791327]]}, "structure_after_relaxing_A": {"symbols": ["O", "O", "O", "O", "O", "O", "O", "O", "O", "O", "O", "O", "Ti", "Ti", "Ti", "Ti", "Sr", "Sr", "Sr", "Sr"], "cell": [[5.632, 0.0, 0.0], [0.0, 5.632, 0.0], [0.0, 0.0, 7.715951]], "positions": [[1.407887, 1.408118, 7.617463], [4.223887, 1.407882, 0.098488], [1.408113, 4.224118, 7.617463], [4.224113, 4.223882, 0.098488], [0.144757, 3.4e-05, 1.928988], [2.671243, 2.816034, 1.928988], [1.407887, 1.408118, 3.956463], [4.223887, 1.407882, 3.759488], [1.408113, 4.224118, 3.956463], [4.224113, 4.223882, 3.759488], [5.487243, -3.4e-05, 5.786963], [2.960757, 2.815966, 5.786963], [-0.0, 0.0, 0.0], [2.816, 2.816, 0.0], [-0.0, 0.0, 3.857975], [2.816, 2.816, 3.857975], [2.812422, -6.3e-05, 1.928988], [0.003578, 2.815937, 1.928988], [2.819578, 6.3e-05, 5.786963], [-0.003578, 2.816063, 5.786963]]}}, {"material": "LaGa₀.₇₅Y₀.₂₅O₃", "is_an_ordered_model_of_an_alloy": true, "strains_along_the_cell_vectors_in_the_plane_percent": [0.0, 0.0], "principal_strains_in_the_plane_percent": [0.0, 0.0], "strain_along_the_growth_percent": 0.78, "mean_bonds_A": {"Ga–O": 2.01, "Y–O": 2.193}, "mean_B_O_B_angles_degrees": {"in the plane": 152.4, "across the plane": 152.6}, "electronic_permittivity_r2scan": 4.54, "share_of_exact_exchange": 0.22, "orbitals_of_the_edges_r2scan": {"valence": {"O 2p": 0.949, "Ga 3d": 0.008, "Y 4p": 0.005, "La 5p": 0.021, "La 5d": 0.011}, "conduction": {"O 2s": 0.207, "O 2p": 0.108, "Ga 4s": 0.309, "Y 5s": 0.024, "Y 4d": 0.019, "La 5s": 0.017, "La 6s": 0.125, "La 5d": 0.062, "La 4f": 0.125}}, "gap_eV": {"r²SCAN": 4.783, "HSE06": 5.83, "dielectric-dependent hybrid": 6.266, "that hybrid with spin–orbit coupling": 6.266}, "structure_before_relaxing_A": {"symbols": ["O", "O", "O", "O", "O", "O", "O", "O", "O", "O", "O", "O", "Ga", "Ga", "Ga", "Y", "La", "La", "La", "La"], "cell": [[5.632, 0.0, 0.0], [0.0, 5.632, 0.0], [0.0, 0.0, 7.964]], "positions": [[1.2672, 1.5488, -0.199121], [4.0832, 1.2672, 0.199121], [1.5488, 4.3648, -0.199121], [4.3648, 4.0832, 0.199121], [0.28157, 0.0, 1.991], [2.53443, 2.816, 1.991], [1.2672, 1.5488, 4.181121], [4.0832, 1.2672, 3.782879], [1.5488, 4.3648, 4.181121], [4.3648, 4.0832, 3.782879], [-0.28157, 0.0, 5.973], [3.09757, 2.816, 5.973], [0.0, 0.0, 0.0], [2.816, 2.816, 0.0], [0.0, 0.0, 3.982], [2.816, 2.816, 3.982], [2.816, 0.0, 1.991], [0.0, 2.816, 1.991], [2.816, 0.0, 5.973], [0.0, 2.816, 5.973]]}, "structure_after_relaxing_A": {"symbols": ["O", "O", "O", "O", "O", "O", "O", "O", "O", "O", "O", "O", "Ga", "Ga", "Ga", "Y", "La", "La", "La", "La"], "cell": [[5.632, 0.0, 0.0], [0.0, 5.632, 0.0], [-0.054042, -0.021764, 8.02582]], "positions": [[1.191004, 1.543843, 7.669812], [4.070318, 1.237969, 0.356641], [1.50764, 4.372266, 7.669179], [4.386954, 4.066393, 0.356008], [0.487067, 0.117451, 1.938225], [2.353324, 2.906072, 1.860732], [0.989953, 1.607395, 4.373296], [4.01896, 1.034681, 3.620477], [1.558998, 4.575555, 4.405343], [4.588005, 4.00284, 3.652524], [5.090891, -0.139216, 6.087595], [3.224633, 2.704164, 6.165088], [-0.0, -0.0, -0.0], [2.816, 2.816, -0.0], [-0.027021, -0.010882, 4.01291], [2.788979, 2.805118, 4.01291], [2.860334, -0.175563, 1.910306], [-0.050898, 2.59153, 1.935933], [2.717623, 0.153799, 6.115514], [-0.003144, 3.018705, 6.089887]]}}], "superlattice": {"thicknesses_A": {"LaGa₀.₇₅Y₀.₂₅O₃": 22.1, "SrTiO₃": 25.1}, "atoms_held": [1, 3, 6, 8, 11, 14, 17, 20, 23, 26, 29, 31, 34, 36, 39, 42, 45, 48, 51, 53, 56, 59, 63, 66, 70, 73, 76, 79, 82, 85, 89, 92, 95, 98, 102, 105, 108, 111, 115, 118], "structure_before_relaxing_A": {"symbols": ["O", "O", "O", "O", "O", "O", "O", "O", "O", "O", "O", "O", "O", "O", "O", "O", "O", "O", "O", "O", "O", "O", "O", "O", "O", "O", "O", "O", "O", "O", "O", "O", "O", "Ga", "Ga", "Ga", "Ga", "Ga", "Ga", "Ga", "Ga", "Y", "Y", "Y", "La", "La", "La", "La", "La", "La", "La", "La", "La", "La", "La", "O", "O", "O", "O", "O", "O", "O", "O", "O", "O", "O", "O", "O", "O", "O", "O", "O", "O", "O", "O", "O", "O", "O", "O", "O", "O", "O", "O", "O", "O", "O", "O", "O", "O", "O", "O", "O", "O", "O", "Ti", "Ti", "Ti", "Ti", "Ti", "Ti", "Ti", "Ti", "Ti", "Ti", "Ti", "Ti", "Ti", "Sr", "Sr", "Sr", "Sr", "Sr", "Sr", "Sr", "Sr", "Sr", "Sr", "Sr", "Sr", "Sr"], "cell": [[5.632, 0.0, 0.0], [0.0, 5.632, 0.0], [-0.148616, -0.059851, 47.147846]], "positions": [[1.096431, 1.505756, 46.791838], [1.191004, 1.543843, 7.669812], [1.136962, 1.522079, 15.695632], [4.016276, 1.216205, 8.382461], [3.962234, 1.194441, 16.408281], [1.413067, 4.334179, 46.791205], [1.50764, 4.372266, 7.669179], [1.453598, 4.350502, 15.694999], [4.332912, 4.044629, 8.381828], [4.27887, 4.022865, 16.407648], [0.487067, 0.117451, 1.938225], [0.433025, 0.095687, 9.964045], [0.378983, 0.073923, 17.989865], [2.353324, 2.906072, 1.860732], [2.299282, 2.884308, 9.886552], [2.24524, 2.862544, 17.912372], [0.989953, 1.607395, 4.373296], [0.935911, 1.585631, 12.399116], [0.881869, 1.563867, 20.424936], [4.01896, 1.034681, 3.620477], [3.964918, 1.012917, 11.646297], [3.910876, 0.991153, 19.672117], [1.558998, 4.575555, 4.405343], [1.504956, 4.553791, 12.431163], [1.450914, 4.532027, 20.456983], [4.588005, 4.00284, 3.652524], [4.533963, 3.981076, 11.678344], [4.479921, 3.959312, 19.704164], [5.090891, 5.492784, 6.087595], [5.036849, 5.47102, 14.113415], [3.224633, 2.704164, 6.165088], [3.170591, 2.6824, 14.190908], [3.116549, 2.660636, 22.216728], [0.0, 0.0, -0.0], [5.577958, 5.610236, 8.02582], [5.523916, 5.588472, 16.05164], [2.761958, 2.794236, 8.02582], [2.707916, 2.772472, 16.05164], [5.604979, 5.621118, 4.01291], [5.550937, 5.599354, 12.03873], [5.496895, 5.57759, 20.06455], [2.788979, 2.805118, 4.01291], [2.734937, 2.783354, 12.03873], [2.680895, 2.76159, 20.06455], [2.860334, 5.456437, 1.910306], [2.806292, 5.434673, 9.936126], [2.75225, 5.412909, 17.961946], [5.581102, 2.59153, 1.935933], [5.52706, 2.569766, 9.961753], [5.473018, 2.548002, 17.987573], [2.717623, 0.153799, 6.115514], [2.663581, 0.132035, 14.141334], [-0.003144, 3.018705, 6.089887], [5.574814, 2.996941, 14.115707], [5.520772, 2.975177, 22.141527], [1.259272, 1.348267, 23.901505], [1.259271, 1.348267, 31.617456], [1.259272, 1.348267, 39.333407], [4.075272, 1.348031, 24.098481], [4.075272, 1.348031, 31.814432], [4.075272, 1.348031, 39.530383], [4.223887, 1.407882, 0.098488], [1.259498, 4.164267, 23.901505], [1.259498, 4.164267, 31.617456], [1.259497, 4.164267, 39.333407], [4.075498, 4.164031, 24.098481], [4.075498, 4.164031, 31.814432], [4.075498, 4.164031, 39.530383], [4.224113, 4.223882, 0.098488], [-0.003859, 5.572183, 25.928981], [-0.003859, 5.572183, 33.644932], [-0.003859, 5.572183, 41.360883], [2.522628, 2.756183, 25.928981], [2.522628, 2.756183, 33.644932], [2.522627, 2.756183, 41.360883], [1.259272, 1.348267, 27.956456], [1.259272, 1.348267, 35.672407], [1.259271, 1.348267, 43.388358], [4.075272, 1.348031, 27.759481], [4.075272, 1.348031, 35.475432], [4.075272, 1.348031, 43.191383], [1.259498, 4.164267, 27.956456], [1.259498, 4.164267, 35.672407], [1.259498, 4.164267, 43.388358], [4.075498, 4.164031, 27.759481], [4.075498, 4.164031, 35.475432], [4.075498, 4.164031, 43.191383], [5.338628, 5.572115, 22.071005], [5.338628, 5.572115, 29.786956], [5.338628, 5.572115, 37.502907], [5.338628, 5.572115, 45.218858], [2.812142, 2.756115, 29.786956], [2.812142, 2.756115, 37.502907], [2.812142, 2.756115, 45.218858], [5.483384, 5.572149, 23.999993], [5.483384, 5.572149, 31.715944], [5.483384, 5.572149, 39.431895], [2.667384, 2.756149, 23.999993], [2.667384, 2.756149, 31.715944], [2.667384, 2.756149, 39.431895], [2.816, 2.816, 0.0], [5.483384, 5.572149, 27.857968], [5.483384, 5.572149, 35.573919], [5.483384, 5.572149, 43.28987], [2.667384, 2.756149, 27.857968], [2.667384, 2.756149, 35.573919], [2.667384, 2.756149, 43.28987], [2.663806, 5.572086, 25.928981], [2.663806, 5.572086, 33.644932], [2.663806, 5.572086, 41.360883], [5.486962, 2.756086, 25.928981], [5.486962, 2.756086, 33.644932], [5.486962, 2.756086, 41.360883], [2.670963, 5.572212, 22.071005], [2.670963, 5.572212, 29.786956], [2.670963, 5.572212, 37.502907], [2.670963, 5.572212, 45.218858], [5.479806, 2.756212, 29.786956], [5.479806, 2.756212, 37.502907], [5.479806, 2.756212, 45.218858]]}, "structure_after_relaxing_A": {"symbols": ["O", "O", "O", "O", "O", "O", "O", "O", "O", "O", "O", "O", "O", "O", "O", "O", "O", "O", "O", "O", "O", "O", "O", "O", "O", "O", "O", "O", "O", "O", "O", "O", "O", "Ga", "Ga", "Ga", "Ga", "Ga", "Ga", "Ga", "Ga", "Y", "Y", "Y", "La", "La", "La", "La", "La", "La", "La", "La", "La", "La", "La", "O", "O", "O", "O", "O", "O", "O", "O", "O", "O", "O", "O", "O", "O", "O", "O", "O", "O", "O", "O", "O", "O", "O", "O", "O", "O", "O", "O", "O", "O", "O", "O", "O", "O", "O", "O", "O", "O", "O", "Ti", "Ti", "Ti", "Ti", "Ti", "Ti", "Ti", "Ti", "Ti", "Ti", "Ti", "Ti", "Ti", "Sr", "Sr", "Sr", "Sr", "Sr", "Sr", "Sr", "Sr", "Sr", "Sr", "Sr", "Sr", "Sr"], "cell": [[5.632, 0.0, 0.0], [0.0, 5.632, 0.0], [-0.148616, -0.059851, 47.147846]], "positions": [[1.20998, 1.436541, 46.951245], [1.191004, 1.543843, 7.669812], [1.135183, 1.520616, 15.684469], [4.016276, 1.216205, 8.382461], [3.963168, 1.194577, 16.39602], [1.388465, 4.230991, 46.927383], [1.50764, 4.372266, 7.669179], [1.449525, 4.349263, 15.686475], [4.332912, 4.044629, 8.381828], [4.275383, 4.026491, 16.399506], [0.452358, 0.091169, 1.947121], [0.433025, 0.095687, 9.964045], [0.372542, 0.069845, 17.965364], [2.387578, 2.891878, 1.87641], [2.299282, 2.884308, 9.886552], [2.247876, 2.853152, 17.890012], [0.975037, 1.62124, 4.352164], [0.935911, 1.585631, 12.399116], [0.844101, 1.589713, 20.365474], [4.003667, 1.032278, 3.602681], [3.964918, 1.012917, 11.646297], [3.923037, 0.994301, 19.634603], [1.558868, 4.58735, 4.402608], [1.504956, 4.553791, 12.431163], [1.408832, 4.489914, 20.364118], [4.594203, 3.996285, 3.651446], [4.533963, 3.981076, 11.678344], [4.458984, 3.963714, 19.713907], [5.08848, 5.496939, 6.083359], [5.036849, 5.47102, 14.113415], [3.225186, 2.703076, 6.16792], [3.170591, 2.6824, 14.190908], [3.094517, 2.691747, 22.191201], [0.020883, -0.046272, 0.009743], [5.577958, 5.610236, 8.02582], [5.519456, 5.592647, 16.03765], [2.761958, 2.794236, 8.02582], [2.708535, 2.768877, 16.042814], [5.596308, 5.625588, 4.00383], [5.550937, 5.599354, 12.03873], [5.519884, 5.580639, 19.974352], [2.789755, 2.815876, 4.022617], [2.734937, 2.783354, 12.03873], [2.668027, 2.747208, 20.035926], [2.84465, 5.497241, 1.866763], [2.806292, 5.434673, 9.936126], [2.750453, 5.405972, 17.954422], [5.580926, 2.615537, 1.927272], [5.52706, 2.569766, 9.961753], [5.471691, 2.560223, 17.977693], [2.715861, 0.157081, 6.115557], [2.663581, 0.132035, 14.141334], [-0.001858, 3.023218, 6.088767], [5.574814, 2.996941, 14.115707], [5.521375, 3.00723, 22.038545], [1.129853, 1.447808, 23.790779], [1.259271, 1.348267, 31.617456], [1.311534, 1.336681, 39.323116], [4.017299, 1.283109, 24.25779], [4.075272, 1.348031, 31.814432], [4.13328, 1.356804, 39.547993], [4.129761, 1.314014, 0.302987], [1.332706, 4.201691, 23.802563], [1.259498, 4.164267, 31.617456], [1.279435, 4.131522, 39.322718], [4.116679, 4.102787, 24.248419], [4.075498, 4.164031, 31.814432], [4.084063, 4.191116, 39.544235], [4.318583, 4.097923, 0.303656], [0.10586, 5.560782, 25.950131], [-0.003859, 5.572183, 33.644932], [0.045457, 5.538142, 41.365783], [2.446858, 2.739934, 25.954279], [2.522628, 2.756183, 33.644932], [2.503879, 2.725951, 41.364026], [1.320695, 1.340298, 28.014002], [1.259272, 1.348267, 35.672407], [1.238141, 1.324512, 43.43186], [4.139502, 1.36649, 27.74069], [4.075272, 1.348031, 35.475432], [4.085152, 1.311963, 43.143261], [1.275151, 4.130662, 28.013546], [1.259498, 4.164267, 35.672407], [1.286632, 4.129094, 43.433203], [4.083614, 4.206644, 27.741063], [4.075498, 4.164031, 35.475432], [4.060677, 4.13118, 43.15048], [5.12782, 5.475072, 22.145409], [5.339589, 5.57471, 29.793565], [5.338628, 5.572115, 37.502907], [5.236885, 5.53439, 45.225088], [2.859002, 2.757867, 29.798131], [2.812142, 2.756115, 37.502907], [2.932616, 2.706145, 45.214054], [5.424624, 5.742423, 23.990149], [5.483384, 5.572149, 31.715944], [5.390722, 5.595256, 39.460737], [2.700841, 2.907664, 24.053122], [2.667384, 2.756149, 31.715944], [2.568033, 2.776976, 39.418691], [2.734133, 2.793883, -0.063882], [5.388386, 5.594836, 27.846327], [5.483384, 5.572149, 35.573919], [5.458863, 5.693146, 43.333187], [2.557377, 2.773295, 27.893416], [2.667384, 2.756149, 35.573919], [2.664389, 2.874214, 43.268787], [2.629517, 5.624362, 26.000981], [2.663806, 5.572086, 33.644932], [2.62564, 5.631087, 41.348523], [5.470497, 2.808874, 25.983689], [5.486962, 2.756086, 33.644932], [5.456119, 2.81381, 41.357628], [2.618897, 5.734384, 22.100244], [2.646654, 5.573259, 29.822141], [2.670963, 5.572212, 37.502907], [2.663194, 5.639967, 45.178118], [5.446852, 2.758685, 29.812997], [5.479806, 2.756212, 37.502907], [5.472112, 2.833454, 45.200466]]}}, "run_times": ["r²SCAN relaxation of a strained layer in the DFT code, 4 runs (20 atoms): 44 to 60 s each on 16 vCPUs (AMD EPYC, Intel Xeon).", "r²SCAN bands and permittivity of a strained layer in the DFT code, 2 runs (20 atoms): 92 to 162 s each on 16 vCPUs (AMD EPYC, Intel Xeon).", "r²SCAN, HSE06, dielectric-dependent hybrid and spin–orbit levels of a strained layer in the DFT code, 2 runs (20 atoms): 135 to 384 s each on 16 vCPUs (Intel Xeon).", "r²SCAN relaxation of the superlattice (120 atoms): 392 s on 16 vCPUs (AMD EPYC)."]}